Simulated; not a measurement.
{"formula": "Dy2OS2", "space_group": "P2_1/c", "property": "electric field gradients and quadrupole couplings", "method": {"name": "r²SCAN", "program": "our DFT code", "known_error": "In our tests on 74 crystals, 83 quadrupole couplings of various elements lay typically 10% from the measured ones, and within 25% four times in five, though small ones can be far off."}, "notes": ["The gradients are for atoms at rest. Vzz is the tensor's principal value of largest size. A coupling is the size of eQVzz/h, for the isotope's tabulated quadrupole moment Q (Stone, IAEA, INDC(NDS)-0833, 2021). A site's number counts its element's sites in the structure's order.", "Any hyperfine field from the 4f moments of Dy is left out.", "The remaining notes are on the crystal's structure and ground state.", "Dy is calculated as trivalent, with its 4f electrons held in the core, so their moment and levels are left out. Its PAW file is pslibrary's, regenerated with an added f projector that was set by agreement with VASP.", "The gap in r²SCAN is usually too narrow, but the 4f levels that are left out, above all Pr's and Tb's, can really lie inside a wide gap, and make the real one narrower still."], "caution": "Some of these results are doubtful; see the notes after them.", "values": {"sites": {"Dy1": {"Vzz_1e21_V_per_m2": null}, "Dy2": {"Vzz_1e21_V_per_m2": null}, "O": {"Vzz_1e21_V_per_m2": -1.08, "asymmetry": 0.4, "Vzz_axis": "at 53° to its shortest bond (to Dy)", "isotope": "17O", "quadrupole_coupling_size_MHz": 0.67, "highest_NQR_line_MHz": 0.195}, "S1": {"Vzz_1e21_V_per_m2": 1.8, "asymmetry": 0.17, "isotope": "33S", "quadrupole_coupling_size_MHz": 3.03, "highest_NQR_line_MHz": 1.52}, "S2": {"Vzz_1e21_V_per_m2": -2.75, "asymmetry": 0.79, "isotope": "33S", "quadrupole_coupling_size_MHz": 4.61, "highest_NQR_line_MHz": 2.53}}}, "structure": {"cell": {"a": 8.256, "b": 6.879, "c": 6.849, "beta": 99.44}, "sites": [["Dy", "4e", 0.0763, 0.1434, 0.3218], ["Dy", "4e", 0.3613, 0.5539, 0.2497], ["O", "4e", 0.1166, 0.0871, 0.6498], ["S", "4e", 0.1801, 0.6344, 0.5754], ["S", "4e", 0.4236, 0.2229, 0.4697]], "relaxed_in": "r²SCAN", "starting_structure": "a measured one from the Crystallography Open Database"}, "ground_state": {"method": "r²SCAN", "program": "our DFT code", "energy_above_hull_meV_per_atom": 9, "magnetic_order_without_4f_moments": "none"}, "notes_on_the_results": {"notes": ["In 10²¹ V/m², Vzz comes out as −26.3 (asymmetry 0.31) at Dy1 and −16.2 (asymmetry 0.40) at Dy2. That isn't given as a value, since the 4f electrons are frozen as a round shell, which leaves out their own gradient.", "By Löwdin's projections, O's p orbital along the axis of Vzz holds 1.67 electrons, and the two across it 1.65 each on average. These counts move charge from anions to cations, so they compare only between sites with like neighbours, and to about 0.03 electron. In our tests an imbalance of under 0.2 electron followed the gradient poorly."]}, "run_times": {"this_property": ["Our DFT code, r²SCAN single point with electric field gradients (20 atoms, 120 k-points): 13 s on 16 vCPUs (AMD EPYC).", "Our DFT code, r²SCAN single point (20 atoms, 120 k-points): 15 s on 16 vCPUs (AMD EPYC).", "Together these used 7.5 vCPU-minutes."]}}